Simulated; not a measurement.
{"formula": "ZrRhBi", "space_group": "F-43m", "property": "refractive index and optical absorption", "method": {"name": "r²SCAN by independent particles, moved to HSE06's gap, without excitons, local fields, phonons or spin–orbit coupling", "program": "dft", "known_error": "In our tests on 54 crystals with direct gaps over 1.2 eV, it missed the refractive index measured below the gap by 3% on average, while Abbe numbers were about a quarter too high, and absorption near the edge was often only half the measured."}, "notes": ["The onsets share the error of HSE06's gap. In our tests on 13 compounds of Ru, Rh or Os without moments, to which it gave under 2.3 eV, HSE06's gap was always wider than the measured one, by 0.35 eV on average."], "caution": "Some of these results are doubtful; see the notes after them.", "structure": {"cell": {"a": 6.406}, "sites": [["Zr", "4a", 0, 0, 0], ["Rh", "4c", 0.25, 0.25, 0.25], ["Bi", "4b", 0.5, 0.5, 0.5]], "relaxed_in": "r²SCAN", "starting_structure": "a calculated one, made by putting other elements into a structure from the Materials Project or the Crystallography Open Database and relaxing it with the learned potential PET-OMat"}, "values": {"refractive_index_at_long_wavelengths": 4.04, "electronic_permittivity": 16.4, "refractive_index_at_589_nm": 5.14, "abbe_number": null, "onset_of_direct_absorption_at_1_per_μm_eV": 1.73, "onset_above_band_gap_eV": 0.39, "onset_of_direct_absorption_at_10_per_μm_eV": 2.03, "direct_absorption_at_589_nm_per_μm": 11, "efficiency_of_an_ideal_solar_cell_0.5_μm_thick_by_direct_absorption_percent": 20.6}, "ground_state": {"method": "r²SCAN", "program": "dft", "energy_above_hull_meV_per_atom": 0, "magnetic_order": "none"}, "notes_on_the_results": {"notes": ["Every transition is moved up by 0.26 eV, which makes the least direct gap 1.73 eV, as in HSE06. The band gap in HSE06 is 1.34 eV, and without phonons nothing is absorbed between the two.", "The transition across r²SCAN's least direct gap, at Γ, is allowed: its Kane energy 2|p|²/m is 3.33 eV, as a mean over polarisations. That is summed over the 3 transitions within about 0.03 eV of the lowest.", "Up to 9 eV, the mean ε₂, smoothed, has peaks of 38 at 2.8 eV, 31 at 3.2 eV, 19 at 4.4 eV and 6.1 at 7.7 eV.", "Light of 589 nm lies above the direct gap, so the index there is the real part of a complex one, which we haven't tested and which can change fast with the wavelength. The index rises by 1.3794 from 656 to 486 nm, for an Abbe number of 3.0, which doesn't count, since the crystal absorbs at or near those wavelengths.", "Sunlight (AM1.5G) offers 35.0 mA/cm² above the band gap of 1.34 eV, of which a film 500 nm thick on a mirror, with no reflection at its front, absorbs 21.7 by direct transitions. With only the radiative loss of a perfect absorber with that gap, a film's efficiency would be 20.6%. With so indirect a gap a real film also absorbs with a phonon's help, as silicon does, and could be far more efficient.", "Spin–orbit coupling, which is left out, narrows the band gap by 0.08 eV, but hardly changes the least direct one.", "The remaining notes are on the crystal's structure and ground state.", "Spin–orbit coupling narrows the gap in r²SCAN little, if at all. In our tests on such compounds of Pb, Bi or Po, that gap was typically 20 to 30% narrower than HSE06's, which may itself be too wide."]}, "run_times": {"this_property": ["HSE06 single point with band energies (3 atoms, 6×6×6 k-mesh, bands at 1 k-point): 13 s on 16 vCPUs (AMD EPYC).", "r²SCAN single point with independent-particle optics, 2 runs (3 atoms, 6×6×6 k-mesh): 5 s (1 k-point for the optics, 16 empty bands) and 11 s (24 empty bands) on 4 vCPUs (AMD EPYC).", "Together these used 4.5 vCPU-minutes."]}}